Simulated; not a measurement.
{"formula": "BaMn2(PO4)2", "space_group": "I4_1/acd", "property": "magnetic ground state among collinear orders", "method": {"name": "r²SCAN+U (U = 1.7 eV on Mn)", "program": "dft", "known_error": "On oxides and halides with a U in our tests, it told rightly whether a magnet has a net moment or is an antiferromagnet in 158 of 184, missed measured ordered moments by 0.3 μB on average, and gave an order to 10 of 11 that really have none. Its competing phases and elements may have used any of our builds. Put on one zero, their energies agreed within 0.13 meV per atom in nine of ten, but about one magnetic run in fifty ended in another state."}, "notes": ["The moments are spins alone, and a site's is that within a sphere whose radius is about 0.4 of its atom's shortest bond.", "In our tests on oxides of divalent Mn or Ni, the gap in r²SCAN with a U was mostly too narrow, by up to 1.8 eV."], "caution": "Some of these results are doubtful; see the notes after them.", "values": {"magnetic_order": "antiferromagnetic", "kind_of_order_is_decided_in_this_method": true, "net_moment_μB_per_formula_unit": 0.0, "site_moments_μB": {"Mn": [4.21, -4.21]}, "list_of_orders": [{"order": "the ground state's order (spins opposed in all of the Mn–Mn pairs at 2.90 Å, none at 5.08 Å and none at 5.88 Å)", "energy_meV_per_magnetic_atom": -55}, {"order": "spins opposed in all of the Mn–Mn pairs at 2.90 Å, 1/4 at 5.08 Å and all at 5.88 Å", "energy_meV_per_magnetic_atom": -55}, {"order": "spins opposed in all of the Mn–Mn pairs at 2.90 Å, half at 5.08 Å and none at 5.88 Å", "energy_meV_per_magnetic_atom": -54}, {"order": "spins opposed in 3/4 of the Mn–Mn pairs at 2.90 Å, 1/4 at 5.08 Å and 1/4 at 5.88 Å", "energy_meV_per_magnetic_atom": -42}, {"order": "parallel spins", "energy_meV_per_magnetic_atom": 0}]}, "structure": {"origin_choice": 2, "cell": {"a": 12.261, "c": 8.467}, "sites": [["Ba", "8a", 0, 0.25, 0.375], ["Mn", "16f", 0.1713, 0.4213, 0.125], ["P", "16e", 0.0737, 0, 0.25], ["O", "32g", -0.0002, 0.0819, 0.1625], ["O", "32g", 0.1463, 0.0652, 0.3671]], "relaxed_in": "r²SCAN+U (U = 1.7 eV on Mn)", "starting_structure": "a calculated one from the Open Quantum Materials Database"}, "ground_state": {"method": "r²SCAN+U", "program": "dft", "energy_above_hull_meV_per_atom": 0}, "notes_on_the_results": {"notes": ["By their coarse meshes of k-points, the list's energies can be several meV off.", "Spins are opposed in all of the Mn–Mn pairs at 2.86 Å.", "This is the lowest state found from 26 collinear starts. The list's distances and energies, per Mn, are from rougher runs with fewer k-points, on the structure relaxed from parallel spins. With the two compared states relaxed and with the full k-points, this state lies 59 meV per Mn below parallel spins. The list leaves out further states, from −42 up."]}}